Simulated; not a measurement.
{"material": "amorphous W₅₀B₂₆Ta₂₄", "nominal_atomic_percent": {"B": 26.0, "Ta": 24.0, "W": 50.0}, "how_its_cells_were_made": "The learned potential PET-MAD-S 1.6 cooled 6 melts of about 100 atoms (starting temperature 4500 K) at 120 K/ps, with its pressure corrected to DFT's, to 45% of their starting temperature, and then to 300 K in a few ps. VASP, in r²SCAN at one k-point, without spin, then relaxed each glass's atoms and volume at 0 K. So fast a quench leaves more disorder than a real glass has, and the composition may really crystallise or unmix.", "cell": "Number 3 of 6. One cell's values scatter about the glass's.", "atoms_in_the_cell": {"B": 26, "Ta": 24, "W": 50}, "structure": {"method": "A learned potential's quench, relaxed in r²SCAN by VASP.", "cubic_cell_side_angstrom": 11.23, "positions_angstrom": {"B": [[8.29, 5.72, 5.66], [7.57, 10.93, 1.61], [1.77, 8.25, 11.07], [10.41, 7.77, 1.85], [5.34, 9.74, 10.36], [11.17, 9.91, 9.01], [0.44, 7.53, 3.86], [10.55, 2.13, 6.33], [8.73, 6.55, 7.27], [7.07, 4.19, 3.29], [2.57, 10.97, 1.45], [5.32, 11.04, 6.91], [9.55, 9.82, 5.73], [10.0, 3.89, 8.89], [8.5, 10.97, 8.54], [6.02, 9.17, 0.64], [8.74, 0.94, 2.2], [4.19, 2.26, 11.19], [7.39, 1.28, 5.04], [4.62, 4.97, 10.36], [4.25, 10.75, 8.3], [4.24, 3.16, 5.79], [2.68, 5.15, 2.96], [6.39, 5.12, 10.16], [10.05, 2.49, 10.06], [5.66, 7.82, 1.74]], "Ta": [[8.04, 8.23, 1.6], [1.14, 9.16, 2.23], [4.93, 0.85, 4.88], [9.25, 8.8, 8.08], [8.87, 3.52, 2.16], [9.81, 0.77, 4.45], [1.08, 8.35, 8.02], [2.99, 3.97, 0.91], [5.86, 2.89, 9.54], [8.82, 2.06, 8.05], [3.62, 7.45, 3.3], [6.4, 6.65, 3.85], [10.6, 8.25, 10.78], [6.32, 0.34, 8.95], [0.37, 4.38, 10.57], [2.66, 6.29, 10.11], [1.49, 5.6, 7.63], [1.46, 0.99, 5.77], [4.06, 1.41, 2.12], [6.04, 9.0, 8.09], [1.36, 6.55, 1.51], [7.79, 9.7, 10.51], [2.54, 2.87, 3.79], [6.0, 3.43, 0.96]], "W": [[8.44, 4.07, 10.53], [3.8, 7.27, 7.52], [9.89, 8.91, 3.71], [3.27, 10.01, 6.53], [7.98, 6.89, 9.79], [4.53, 4.51, 7.75], [7.99, 8.1, 5.55], [3.09, 10.42, 3.77], [8.1, 1.48, 0.02], [10.49, 11.19, 7.22], [6.21, 4.44, 5.46], [3.33, 9.03, 9.4], [9.81, 10.38, 1.42], [1.01, 0.64, 2.78], [10.3, 4.53, 6.6], [10.59, 1.81, 1.17], [5.5, 7.38, 10.41], [6.35, 6.62, 6.95], [7.68, 4.55, 7.91], [2.18, 7.8, 5.54], [10.32, 6.13, 8.9], [4.41, 6.06, 1.26], [6.87, 1.75, 2.95], [0.43, 2.41, 8.4], [9.77, 5.9, 0.83], [5.77, 0.35, 0.46], [5.55, 9.93, 2.74], [5.46, 9.14, 5.37], [0.59, 9.83, 5.14], [3.64, 5.43, 5.32], [3.8, 1.59, 7.54], [6.28, 2.24, 6.85], [8.48, 3.36, 5.06], [0.48, 4.0, 2.03], [7.61, 10.88, 6.51], [2.87, 3.24, 9.44], [9.7, 6.14, 3.61], [10.07, 0.15, 10.02], [1.69, 0.07, 8.56], [1.06, 5.5, 4.55], [3.71, 9.06, 0.89], [1.78, 1.75, 0.24], [7.74, 10.49, 3.85], [11.05, 3.14, 4.31], [3.69, 0.35, 10.26], [1.96, 3.44, 6.42], [10.62, 7.26, 6.04], [7.14, 5.8, 1.29], [4.82, 4.27, 3.21], [1.19, 10.37, 10.99]]}}, "density": {"method": "The volume that VASP's r²SCAN gave after the learned potential's quench.", "known_error": "Against 31 measured amorphous metals it was 3% high on average, and its root-mean-square error in a change was 9%.", "g_per_cm3": 16.2}, "resistivity": {"method": "Calculated by the Kubo–Greenwood formula, in r²SCAN without spin, by our plane-wave PAW DFT code, at 500 eV on a shifted 3×3×3 mesh. The formula's delta function is broadened to a half-width of 0.1 eV at 1/e of its height. The conductivity is averaged over the axes. The structure is VASP's relaxed one, with no thermal motion, so the temperature enters only by the Fermi function. Spin–orbit coupling, localisation beyond the cell, and a real sample's impurities, voids and surfaces are left out.", "known_error": "It narrowly missed our bar on 93 measured amorphous metals with under 40% of Mn, Fe and Co. It was about 10% low on average, and the root-mean-square error of the logarithm was 26% (32% among films), against 53% for one constant. By a split made afterwards, the 71 that are based on transition metals give 21% against 28%, with 83% of clearly different pairs in the right order, where our bar is 85%. All ten that measure over 300 µΩ cm came out at 0.4 to 0.7 of that. Only one of the 93 held nitrogen, and none was a boride or phosphide of an early transition metal.", "cautions": ["Some of these results are doubtful; see the notes after them."], "at_300_k_microohm_cm": 175.0, "at_other_broadenings_microohm_cm": {"0.05 eV": 207.0, "0.2 eV": 166.0, "0.4 eV": 159.0}, "notes_on_the_results": {"cautions": ["In this cell, the program found no broadening at which the conductivity is level at 300 K.", "Among the checked alloys that were calculated at 100 to 200 µΩ cm, one constant did as well as this method (22%), so a small difference from another such alloy may not be real."]}}, "density_of_states": {"method": "Our sums over the same levels, in r²SCAN without spin, by our plane-wave PAW DFT code, each broadened by exp(−x²/s²) with s = 0.15 eV, and counting both spins.", "known_error": "It wasn't checked against measurements. A measured Sommerfeld coefficient is larger than the bare one, by the electrons' coupling to vibrations and spins.", "at_the_fermi_level_per_ev_and_atom": 0.47}, "run_times": ["r²SCAN ground state and Kubo–Greenwood sums in our DFT code (100 atoms): 189 s on 16 vCPUs (AMD EPYC)."]}